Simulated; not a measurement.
{"property": "XPS core-level shifts at a defect", "host": "Hf₀.₅Zr₀.₅O₂ in hafnia's polar orthorhombic form, with Hf and Zr in alternate (001) planes", "formula": "HfZrO4", "space_group": "Pc", "defect": "N on a site of O next to a vacancy of O", "symbol": "N_O–v_O(+1)", "charge": 1, "series": ["Core-level shifts of N in Hf₀.₅Zr₀.₅O₂ in hafnia's polar orthorhombic form, with Hf and Zr in alternate (001) planes", "Core-level shifts of the host's atoms around a guest on a site of O next to a vacancy of O in Hf₀.₅Zr₀.₅O₂ in hafnia's polar orthorhombic form, with Hf and Zr in alternate (001) planes"], "method": "Every value is calculated by DFT, and not measured, in the plane-wave PAW program VASP 6.6.1. The cell has 144 sites, on a lattice from r²SCAN in our DFT code, with one mean-value k-point, a cutoff of 410 eV and the PAW files Hf_sv_GW, N, O and Zr_sv. The start is the lowest state of this charge in an earlier search of many sites, shapes and spins, in r²SCAN and HSE06. Its relaxation is in the meta-GGA r²SCAN, as a closed shell. That state's bonds, charges and core levels are used to choose at most three atoms, within 5.5 Å of the defect. On that structure, r²SCAN, the screened hybrid HSE06 and the GGA PBEsol give each one's binding energy as the difference of two total energies (ΔSCF), without and with a whole core hole. Its electron leaves the cell, the valence electrons relax, and the atoms and the other core electrons are held. The hole has no spin, and there is no spin–orbit coupling. Such an energy holds a constant of the PAW file, so only its shift is given, from a reference in the same supercell. Our own code aligns each cell with the perfect one by its far atoms' core levels, and takes out the potential of a charged defect's images, as Kumagai and Oba's point charges (Phys. Rev. B 89, 195205) in the crystal's calculated static permittivity. Bader charges are from critic2, with the smooth valence density summed in the whole density's basins, so they can differ from all-electron ones. The warm-ups start from neutral atoms' density, which in a charged cell draws a harmless warning from VASP's mixer (BRMIX).", "definitions": "A positive shift is to a higher binding energy. It's that between two peaks of one sample, with one Fermi level, in the limit of few defects. A defect that moves the Fermi level also moves all the peaks together, which isn't counted. A charged defect's own potential is counted, with no screening by free carriers or by a nearby defect of the other sign. The initial-state part is from the Kohn–Sham core level in the ground state, and the screening part is the rest, which is negative where the electrons screen the hole better than at the reference. The final state is the one that an SCF with a closed shell reached, and there are no satellites, widths or intensities. Few atoms lie beside a dilute defect, so a shift doesn't show that its peak could be seen. A small v is a vacancy.", "lab_check": "This method missed its lab check, whose mark was a mean miss of 25%. On 36 shifts of a host's atom with one or two known bonds changed, r²SCAN's mean miss was 0.63 eV, or 56% of the measured shifts' mean size (59% in HSE06 and 52% in PBEsol). Of the 34 that were measured at 0.3 eV or more, it gave 33 the right sign and 1 almost no shift, but it gave the smaller shift of Si–H in silicon the wrong sign. All are lines of O, C, Si, Ge or As, so no metal's line was checked, and none was measured at a lone defect in a bulk crystal. They are of the same bond at a surface, at an interface or in a film, where its strain, screening and charge differ. Our shift was too large in 13 of the 14 where our defect was charged (mostly O–H), and too small in 15 of the 22 where it was neutral. On 6 shifts between two forms of a guest, mostly in heavily doped or implanted samples, r²SCAN's mean miss was 2.55 eV (89%), with every sign right. Most of that miss is from two shifts in SiO₂ between forms of opposite charge, which it made about 2.5 times too large.", "known_error": "In our tests in r²SCAN, a cell about twice as large moved 35 shifts at 16 charged defects by a mean 0.02 eV (1.5% of their mean size) and at most 0.08, and 12 shifts at 6 neutral ones by a mean 0.04 eV (6%) and at most 0.15, at a deep defect in silicon. A cutoff of 600 eV with harder PAW files for the light elements moved 20 shifts by a mean 0.01 eV (0.7%). Like atoms' core levels in the perfect cells differ by up to 0.04 eV, and mostly by under 0.01, so a shift of under 0.1 eV means little. Searching 61 defects again, with three times the random moves, found a lower state at 7 of their 183 stable charges (4%).", "lines": [{"line": "N 1s", "atom": "N1", "which": "the defect's own N", "neighbours_in_r²SCAN": "2 Hf at 2.06 to 2.26 Å, 2 Zr at 2.13 to 2.23 Å and 3 O at 2.59 to 2.67 Å", "Bader_charge_in_r²SCAN_e": -1.71, "against": "the line of N_O(-1) in the same crystal", "shift_eV": {"r²SCAN": 0.69, "HSE06": 0.72, "PBEsol": 0.64}, "agreement_between_methods": "The three methods agree on the sign. They span 0.08 eV, or 12% of their mean size.", "parts_in_r²SCAN_eV": {"initial_state": 0.76, "screening": -0.07}, "alignment_and_images_included_in_r²SCAN_eV": 0.24, "reference_sites_in_r²SCAN": [{"neighbours": "2 Hf at 2.09 to 2.18 Å, 2 Zr at 2.10 to 2.17 Å and 4 O at 2.57 to 2.69 Å", "Bader_charge_e": -1.66}]}, {"line": "Zr 3d", "atom": "Zr3", "which": "the Zr whose bonds the defect changes most, or one of several such, which is on or near a site of its own, 2.1 Å from the nearest part of the defect", "neighbours_in_r²SCAN": "5 O at 2.06 to 2.17 Å and 1 N at 2.13 Å", "Bader_charge_in_r²SCAN_e": 2.58, "against": "the line of Zr in the perfect crystal", "shift_eV": {"r²SCAN": -0.28, "HSE06": -0.28, "PBEsol": -0.24}, "agreement_between_methods": "The three methods agree on the sign. They span 0.04 eV, or 15% of their mean size.", "parts_in_r²SCAN_eV": {"initial_state": -0.17, "screening": -0.11}, "alignment_and_images_included_in_r²SCAN_eV": 0.11, "reference_sites_in_r²SCAN": [{"neighbours": "7 O at 2.04 to 2.26 Å", "Bader_charge_e": 2.67}]}, {"line": "O 1s", "atom": "O19", "which": "of the O at and around the defect, the one with the largest initial-state shift, which is on or near a site of its own, 4.3 Å from the nearest part of the defect", "neighbours_in_r²SCAN": "2 Hf at 2.04 to 2.15 Å and 2 Zr at 2.20 to 2.33 Å", "Bader_charge_in_r²SCAN_e": -1.31, "against": "the line of O on the same kind of site in the perfect crystal", "shift_eV": {"r²SCAN": 0.55, "HSE06": 0.57, "PBEsol": 0.54}, "shift_from_the_mean_line_of_all_its_sites_eV": {"r²SCAN": 0.77, "HSE06": 0.8, "PBEsol": 0.76}, "agreement_between_methods": "The three methods agree on the sign. They span 0.03 eV, or 5% of their mean size.", "parts_in_r²SCAN_eV": {"initial_state": 0.53, "screening": 0.02}, "alignment_and_images_included_in_r²SCAN_eV": 0.09, "reference_sites_in_r²SCAN": [{"is_this_atom's": true, "share": 0.25, "neighbours": "2 Hf at 2.12 to 2.24 Å and 2 Zr at 2.15 to 2.26 Å", "Bader_charge_e": -1.34, "shift_from_the_mean_eV": 0.21}, {"share": 0.25, "neighbours": "2 Hf at 2.13 to 2.25 Å and 2 Zr at 2.13 to 2.26 Å", "Bader_charge_e": -1.34, "shift_from_the_mean_eV": 0.23}, {"share": 0.25, "neighbours": "2 Hf at 2.04 to 2.13 Å and 1 Zr at 2.17 Å", "Bader_charge_e": -1.32, "shift_from_the_mean_eV": -0.22}, {"share": 0.25, "neighbours": "2 Zr at 2.04 to 2.16 Å and 1 Hf at 2.13 Å", "Bader_charge_e": -1.32, "shift_from_the_mean_eV": -0.22}]}], "structure_in_r²SCAN": {"shape": "One N lies 0.33 Å from a 4-fold site of O, with 2 Hf at 2.06 to 2.26 Å, 2 Zr at 2.13 to 2.23 Å and 3 O at 2.59 to 2.67 Å. A 3-fold site of O is empty, 2.22 Å from the N. The empty site of O is of kind 3 of 4, which has 2 Hf at 2.04 to 2.13 Å and 1 Zr at 2.17 Å in the perfect crystal. The site of O that holds N is of kind 2 of 4, which has 2 Hf at 2.13 to 2.25 Å and 2 Zr at 2.13 to 2.26 Å in the perfect crystal.", "largest_force_eV_per_Å": 0.02, "triplet_above_the_closed_shell_at_this_structure_and_k_point_eV": 3.77, "nearest_and_most_shifted_atoms": {"columns": "atom, x, y and z (Å from the defect's middle), Bader charge (e), and initial-state shift (eV; Hf 4f, N 1s, O 1s and Zr 3d) from its own site in the perfect crystal, or for one of the defect's own atoms from its reference", "rows": ["N1 -0.312 -1.029 -0.266 -1.71 +0.76", "Hf2 -1.595 -0.076 1.039 +2.55 -0.32", "Zr3 0.928 -0.093 -1.726 +2.58 -0.17", "Zr4 -1.691 -2.293 -1.486 +2.64 +0.15", "Hf5 1.169 -2.249 0.931 +2.63 +0.02", "Hf6 1.312 2.911 1.093 +2.60 +0.39", "O7 2.699 1.623 0.234 -1.34 +0.48", "O8 -0.767 1.116 2.539 -1.34 +0.40", "O9 -0.230 -1.377 2.297 -1.34 +0.07", "O10 2.316 -0.959 -0.346 -1.34 +0.09", "O11 -2.248 1.646 0.191 -1.33 +0.21", "O12 -0.290 3.564 -0.233 -1.37 +0.32", "O13 -0.157 -1.397 -2.909 -1.32 +0.25", "O14 -3.083 -1.018 -0.242 -1.33 +0.17", "O15 -0.836 1.026 -2.331 -1.32 +0.10", "O16 1.750 1.749 2.789 -1.32 +0.15", "O17 2.482 -1.019 -2.897 -1.33 +0.29", "Zr18 -1.721 2.704 3.499 +2.68 +0.29", "O19 2.488 4.114 2.252 -1.31 +0.53"]}, "references": {"N_O(-1)": "One N lies on a 4-fold site of O, with 2 Hf at 2.09 to 2.18 Å, 2 Zr at 2.10 to 2.17 Å and 4 O at 2.57 to 2.69 Å. The site of O that holds N is of kind 1 of 4, which has 2 Hf at 2.12 to 2.24 Å and 2 Zr at 2.15 to 2.26 Å in the perfect crystal."}, "primitive_cell_Å": ["0.0000 5.0511 0.0000", "-0.0077 0.0000 5.0781", "5.2654 0.0000 -0.0080"], "supercell_matrix": [[-2, 1, -1], [1, -2, -1], [-1, -2, 1]], "nearest_image_Å": 12.5}, "run_times": ["r²SCAN relaxation in VASP, with core levels and a triplet's single point, 2 runs (143 to 144 atoms): 885 to 1,362 s each on 16 vCPUs (AMD EPYC).", "r²SCAN relaxation of the perfect cell in VASP, with core levels (144 atoms): 748 s on 16 vCPUs (AMD EPYC).", "r²SCAN single point in VASP, and its Bader charges in critic2, 3 runs (143 to 144 atoms): 232 to 322 s each on 16 vCPUs (AMD EPYC).", "r²SCAN single points without a core hole and with each, in VASP, from a semilocal warm-up, 4 runs (143 to 144 atoms): 450 to 1,425 s each on 16 vCPUs (AMD EPYC, Intel Xeon).", "HSE06 single point without a core hole, in VASP, from a semilocal warm-up, 3 runs (143 to 144 atoms): 1,276 to 1,847 s each on 16 vCPUs (AMD EPYC).", "HSE06 single point with a core hole, in VASP, from a semilocal warm-up, 9 runs (143 to 144 atoms): 953 to 1,612 s each on 16 vCPUs (AMD EPYC, Intel Xeon).", "PBEsol single points without a core hole and with each, in VASP, from a semilocal warm-up, 4 runs (143 to 144 atoms): 316 to 577 s each on 16 vCPUs (AMD EPYC).", "PBEsol single point without a core hole, in VASP, from a semilocal warm-up (144 atoms): 122 s on 16 vCPUs (AMD EPYC)."]}